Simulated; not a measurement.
{"formula": "NdMnSi2", "space_group": "Cmcm", "property": "plasma frequency and Fermi velocity", "method": {"name": "r²SCAN", "program": "Our DFT code and BoltzTraP2 26.3.1", "known_error": "In our tests on 28 metals, its plasma frequencies missed the measured ones by 13% in the median and were mostly too high, most of all in the magnets Fe and FeSn, at 1.7 and 2.6 times the measured."}, "notes": ["BoltzTraP2 interpolated the bands from 1413 irreducible k-points. The sums over the Fermi surface are at 300 K, without spin–orbit coupling, averaged over magnetic domains. The plasma frequency is Drude's, unscreened. All electrons are taken to have one mean free path λ, which isn't calculated. Correlations that make electrons heavier are left out.", "These are the figures of the magnetic order that is given, and can change much with that order.", "The remaining notes are on the crystal's structure and ground state.", "Nd is calculated as trivalent, with its 4f electrons held in the core, so their moment and levels are left out. Its PAW file is pslibrary's, regenerated with an added f projector that was set by agreement with VASP.", "r²SCAN can give a metal moments that are too large, or that the real one lacks, and can choose the wrong order."], "caution": "The crystal's structure or ground state is in some doubt; see the notes after the results.", "values": {"plasma_frequency_eV": 1.81, "rms_fermi_velocity_1e5_m_per_s": 2.76, "resistivity_times_mean_free_path_1e-16_ohm_m2": 44.5, "lowest_plasma_frequency_eV": 1.52, "highest_plasma_frequency_eV": 2.07, "resistivity_times_mean_free_path_along_best_axis_1e-16_ohm_m2": 34.1, "resistivity_times_mean_free_path_along_worst_axis_1e-16_ohm_m2": 61.2}, "structure": {"cell": {"a": 4.156, "b": 17.523, "c": 4.071}, "sites": [["Nd", "4c", 0, 0.1001, 0.25], ["Mn", "4c", 0, 0.7505, 0.25], ["Si", "4c", 0, 0.3274, 0.25], ["Si", "4c", 0, 0.4654, 0.25]], "relaxed_in": "r²SCAN", "starting_structure": "a calculated one from the Materials Project"}, "ground_state": {"method": "r²SCAN", "program": "our DFT code", "energy_above_hull_meV_per_atom": 0, "magnetic_order_without_4f_moments": "antiferromagnetic"}, "notes_on_the_results": {"notes": ["The plasma frequency is 2.07 eV along c, 1.80 along a and 1.52 along b, with a root mean square of 1.81. On their own k-mesh, these sums have 0.31 states per eV and atom at the Fermi level.", "The resistivity times λ is 34.1 × 10⁻¹⁶ Ω m² along c, 46.2 along a and 61.2 along b, with a harmonic mean of 44.5.", "The remaining notes are on the crystal's structure and ground state.", "In its magnetic order, a distortion shifts atoms by up to 0.04 Å, which is averaged out in the structure that is given."]}, "run_times": {"this_property": ["Our DFT code, r²SCAN single point with band energies, 9 runs (16 atoms, 384 k-points, spin-polarised): from 39 s (bands at 77 k-points) to 76 s (bands at 471 k-points) on 16 vCPUs (AMD EPYC), summing to 8.8 min.", "BoltzTraP2, band interpolation and Boltzmann transport, 4 runs (16 atoms): from 2 s (12 bands, 77 irreducible k-points) to 8 s (14 bands, 1,413 irreducible k-points) on 4 vCPUs (AMD EPYC), summing to 17 s.", "Together these used 2.4 vCPU-hours."]}}